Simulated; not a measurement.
{"formula": "Bi4O7", "space_group": "P-1", "property": "effective masses", "method": {"name": "r²SCAN without spin–orbit coupling or phonons, as the bare bands' conductivity masses, averaged over each edge's carriers at 300 K", "program": "The DFT code and BoltzTraP2 26.3.1"}, "notes": ["A carrier's mass is the harmonic mean over directions.", "The distance to the next band is the least at one k-point, among the states within 0.1 eV of the edge.", "Spin–orbit coupling on its heavy atoms can change the masses markedly.", "Coordinates of k are in the reciprocal axes of the conventional cell.", "The remaining notes are on the crystal's structure and ground state.", "The gap in r²SCAN is typically 20 to 30% too narrow, by our tests."], "caution": "Some of these results are doubtful; see the notes after them.", "structure": {"cell": {"a": 6.77, "b": 7.01, "c": 7.816, "alpha": 72.7, "beta": 88.79, "gamma": 76.6}, "sites": [["Bi", "1a", 0, 0, 0], ["Bi", "1b", 0, 0, 0.5], ["Bi", "2i", 0.2635, 0.4889, 0.3809], ["Bi", "2i", 0.2737, 0.5203, 0.8749], ["Bi", "2i", 0.4842, 0.0067, 0.7586], ["O", "2i", 0.1115, 0.9113, 0.7733], ["O", "2i", 0.102, 0.6819, 0.535], ["O", "2i", 0.1068, 0.6836, 0.1302], ["O", "2i", 0.2859, 0.0462, 0.4371], ["O", "2i", 0.2842, 0.0677, 0.0237], ["O", "2i", 0.4758, 0.376, 0.6905], ["O", "2i", 0.4739, 0.3386, 0.132]], "relaxed_in": "r²SCAN", "starting_structure": "a measured one from the Crystallography Open Database"}, "values": {"electron_mass_mₑ": 1.2, "electron_masses_by_direction_mₑ": {"at 11° from c": 0.73, "at 33° from the normal to the bc plane": 1.4, "at 32° from b": 3.0}, "electron_density_of_states_mass_mₑ": 1.6, "effective_density_of_conduction_states_at_300_K_per_cm3": 4.9e+19, "conduction_bottom_at": "zone-boundary point k = (0.5, 0.5, 0)", "distance_to_the_next_conduction_band_eV": 0.9, "hole_mass_mₑ": 3.2, "hole_masses_by_direction_mₑ": {"at 11° from a": 1.9, "at 20° from b": 3.9, "at 18° from the normal to the ab plane": 6.6}, "hole_density_of_states_mass_mₑ": 6.4, "effective_density_of_valence_states_at_300_K_per_cm3": 4.1e+20, "valence_top_at": "near k = (−0.21, 0.24, 0.01)", "distance_to_the_next_valence_band_eV": 0.01}, "ground_state": {"method": "r²SCAN", "program": "dft", "energy_above_hull_meV_per_atom": 0, "magnetic_order": "none"}, "notes_on_the_results": {"on_the_method": {"known_error": "We have no test on bands as narrow as its holes', whose masses depend strongly on the functional, and whose real carriers often hop as small polarons, while in our tests the electrons' masses of 12 semiconductors were 8% off HSE06's."}}, "run_times": {"this_property": ["r²SCAN single point with band energies, 5 runs (22 atoms, 36 k-points): from 20 s (bands at 86 k-points) to 75 s (bands at 320 k-points) on 16 vCPUs, summing to 4.7 min.", "r²SCAN single point with band energies (22 atoms, 36 k-points, bands at 1 k-point): 19 s on 4 vCPUs (AMD EPYC).", "BoltzTraP2, band interpolation and Boltzmann transport (22 atoms, 5 bands, 597 irreducible k-points): 6 s on 4 vCPUs (AMD EPYC).", "Together these used 77 vCPU-minutes."]}}